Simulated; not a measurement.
{"material": "amorphous SiO₂/largely crystalline HfO₂ with an oxide layer of 75% Ba and 25% W", "family": "dipole layers between amorphous silica and largely crystalline hafnia", "design": {"dopant": "W", "codopant": "Ba", "share": 75}, "added_cations_1e14_per_cm2": {"Ba": 5.44, "W": 1.81}, "method": "Learned potentials made this structure. NEP89 quenched the two films, and PET-MAD relaxed them, and then, with every mass set to 25 u, melted the middle of the stack at 5000 K, held it at 3200 K for 4.5 ps, cooled it to 1400 K in 9 ps and then to 100 K, and relaxed it. r²SCAN at 500 eV (PAW, Γ point, dipole correction) then relaxed it for up to 12 steps, towards 0.12 eV/Å. Atoms tagged 0 stayed where the potentials put them, and those tagged 2 moved as one body. The undoped stacks' and crystalline oxides' values were calculated beforehand in the DFT code, with the same PAW files. A threshold shift is the vacuum step of a blank, which is the same stack with a layer of HfO₂, less this stack's.", "check_against_measurements": "This method missed its check: for six elements, differences between mean shifts were 0.32 V off, where 0.25 was allowed and predicting no change gives 0.44. That supports a large change's direction, and not its size. The other quantities are unchecked. No measured shift was compared for Ba. No measured shift was compared for W.", "limits": "There is no silicon channel, gate metal or fixed charge, and the layer was put at the interface by hand. The potentials have no explicit long-range electrostatics. PET-MAD's energies favour large dipoles more than r²SCAN's do, so it probably exaggerates differences between layers. The slab's free faces can set its gap. The melt's height is fixed by an assumed volume for each oxide, which the added thickness mostly repeats.", "note": "This is one small glass. Its step scatters from glass to glass by 0.6 to 1.2 V, depending on the layer, so only the mean of many is a prediction. A state's shares are as the DFT code divides it among the atoms, and another division would give other shares.", "zero_of_the_shifts": "The blank only adds HfO₂ to HfO₂, which should shift nothing, yet its vacuum step lies 0.26 ± 0.05 V from that of the stack with no layer, for an unknown cause. So the zero of these shifts is unsure by about that much, and those from the blank were mostly more negative than the measured ones.", "threshold_shift_of_all_cells_V": {"mean": -1.109, "standard_error": 0.077, "cells": 126, "mean_from_the_stack_with_no_layer": -0.844}, "r2SCAN": {"vacuum_step_hafnia_less_silica_eV": -2.034, "slab_gap_eV": 3.039, "highest_filled_state_shares": {"O": 0.95, "Si": 0.04, "Hf": 0.0, "Ba": 0.01, "W": 0.0}, "lowest_empty_state_shares": {"O": 0.4, "Si": 0.0, "Hf": 0.54, "Ba": 0.0, "W": 0.05}, "threshold_shift_V": 0.485, "largest_force_left_eV_per_angstrom": 0.078, "dopants": {"Ba": {"effective_coordination_number": 5.79, "oxygen_bond_angstrom": 2.72, "share_of_its_oxygens_on_Si": 0.4, "share_of_its_oxygens_on_Hf": 0.44}, "W": {"effective_coordination_number": 3.86, "oxygen_bond_angstrom": 1.799, "share_of_its_oxygens_on_Si": 0.0, "share_of_its_oxygens_on_Hf": 0.38}}, "Si_O_Si_bridges": 45, "oxygens_on_one_Si": 6, "O_O_bonds": 0}, "structure_from_the_learned_potentials": {"cell_angstrom": [10.5, 10.5, 30.0], "elements": "O O Si O O O O O O O Si O O O Si Si O O Si Si O O Si Si O O Si O Si Si O Si Si Si Si Si O Si Si O Si O Si O O O O O Si O O O O O O Si O O O O O O O Si O O Si O O O O O Hf O O Hf O O O O O Hf Hf Hf O Hf O O O O Hf O O O Hf O O Hf Hf O O O O O O O Hf O O O Hf Hf Hf O O O O O O O O Hf O O O Hf Hf Hf O Hf O Hf O O Hf O O O O Hf Hf Hf O O O O O O Ba O O Ba Ba O Ba O O W Ba O O O W Ba", "tags": "01011101001011010000100101111100011100000000010100001111011111011111100021121221221111222221221111221121121221112112212122112112122221121122122111111111111111111111", "positions_angstrom": [[8.918, 8.432, 8.382], [3.226, 0.089, 12.245], [9.775, 1.052, 7.148], [7.658, 7.687, 10.841], [8.086, 10.149, 10.162], [5.699, 0.345, 11.131], [4.837, 8.443, 7.98], [8.89, 5.2, 13.999], [6.283, 1.078, 8.596], [0.777, 1.049, 6.561], [5.128, 7.819, 13.428], [5.702, 6.305, 5.552], [1.093, 10.439, 10.652], [4.579, 6.559, 9.882], [7.134, 6.383, 6.424], [1.613, 10.235, 12.176], [3.78, 4.45, 5.297], [2.109, 9.531, 5.436], [1.842, 8.138, 6.278], [5.511, 2.351, 7.95], [6.194, 8.844, 14.112], [2.535, 3.349, 7.25], [4.111, 5.93, 5.948], [7.931, 3.851, 10.458], [6.579, 3.515, 7.728], [1.331, 8.657, 12.513], [0.443, 1.263, 9.995], [4.021, 5.089, 11.838], [0.837, 7.423, 11.513], [8.65, 8.536, 9.985], [4.159, 5.885, 7.571], [8.142, 3.76, 7.45], [2.794, 3.078, 8.82], [10.235, 1.989, 12.851], [3.32, 5.708, 10.5], [9.871, 4.814, 12.806], [8.94, 2.442, 6.849], [2.239, 0.499, 6.134], [9.228, 8.556, 6.792], [8.087, 7.658, 6.022], [5.133, 6.892, 8.415], [8.111, 5.044, 6.424], [3.501, 2.99, 5.986], [4.367, 2.756, 9.019], [4.866, 2.257, 6.476], [10.151, 1.964, 11.205], [2.849, 6.98, 5.629], [6.568, 4.639, 10.946], [3.508, 9.333, 8.31], [3.264, 0.193, 7.416], [6.653, 6.576, 7.966], [2.259, 8.384, 7.846], [5.941, 6.397, 13.03], [2.13, 6.798, 10.77], [0.321, 3.51, 13.194], [4.361, 9.878, 11.282], [0.204, 7.961, 6.334], [2.653, 4.506, 9.636], [7.478, 2.251, 10.596], [5.69, 3.789, 13.391], [4.685, 8.484, 11.986], [0.84, 0.777, 13.165], [8.663, 4.085, 8.96], [6.946, 0.79, 10.078], [3.646, 9.724, 9.85], [9.065, 4.368, 11.468], [5.623, 4.941, 12.269], [1.715, 2.091, 9.437], [10.171, 8.139, 10.634], [9.102, 10.183, 6.539], [2.8, 1.732, 5.204], [9.939, 0.973, 8.768], [10.342, 8.041, 24.37], [8.617, 0.042, 21.146], [8.615, 2.747, 20.886], [6.841, 2.793, 24.372], [1.608, 5.196, 21.159], [1.594, 4.087, 24.744], [3.342, 1.318, 22.983], [5.106, 5.154, 21.107], [10.34, 9.293, 22.786], [3.342, 2.792, 24.37], [5.114, 1.867, 18.036], [10.308, 9.226, 20.692], [1.634, 2.712, 20.922], [8.422, 6.407, 19.405], [8.592, 1.648, 24.796], [3.342, 6.569, 22.984], [6.843, 6.568, 22.984], [8.59, 9.336, 24.744], [8.592, 5.456, 23.272], [5.342, 3.094, 16.608], [10.342, 6.571, 22.98], [1.59, 1.646, 24.794], [1.576, 1.341, 19.437], [6.961, 2.39, 18.912], [1.61, 7.007, 17.636], [10.364, 3.935, 20.641], [3.342, 8.042, 24.371], [5.091, 1.646, 24.796], [5.105, 10.015, 21.0], [0.369, 4.842, 16.365], [10.341, 1.319, 22.984], [2.762, 10.209, 18.935], [7.396, 10.203, 18.951], [5.092, 6.896, 24.796], [5.113, 6.176, 19.068], [6.841, 9.292, 22.788], [10.341, 4.043, 22.79], [8.646, 6.18, 17.298], [6.969, 9.242, 20.591], [8.622, 1.352, 19.37], [6.843, 8.041, 24.371], [3.726, 7.54, 19.761], [9.76, 8.352, 18.04], [5.087, 4.087, 24.745], [8.588, 4.088, 24.746], [8.799, 9.46, 15.688], [6.842, 1.319, 22.984], [5.109, 2.592, 20.671], [8.594, 6.896, 24.796], [5.092, 0.206, 23.271], [8.754, 7.975, 20.68], [0.877, 10.337, 16.454], [3.341, 4.042, 22.786], [3.457, 3.68, 20.663], [6.783, 3.704, 20.657], [1.59, 0.206, 23.269], [3.348, 5.024, 19.114], [5.091, 5.456, 23.272], [5.091, 9.336, 24.744], [8.59, 0.207, 23.271], [6.841, 4.041, 22.788], [10.413, 5.632, 19.245], [3.233, 9.294, 20.591], [1.59, 9.337, 24.742], [1.553, 0.061, 21.157], [8.602, 5.239, 21.084], [3.342, 9.291, 22.787], [10.342, 2.792, 24.372], [1.898, 6.414, 19.564], [1.591, 5.457, 23.272], [1.59, 6.896, 24.796], [6.59, 7.601, 19.445], [10.368, 0.043, 19.128], [0.206, 6.197, 12.403], [4.944, 6.625, 17.213], [8.866, 1.791, 13.657], [3.048, 8.968, 16.39], [8.961, 1.119, 17.266], [3.231, 2.358, 18.854], [8.542, 3.616, 15.952], [8.445, 7.733, 13.293], [0.04, 7.408, 15.402], [6.37, 1.341, 13.73], [6.882, 5.052, 19.119], [10.4, 2.608, 19.068], [9.781, 9.977, 17.059], [6.548, 8.681, 16.8], [1.4, 8.032, 20.639], [3.938, 7.463, 14.437], [5.035, 0.228, 17.008], [10.469, 6.478, 16.856], [4.055, 4.962, 15.351]]}, "structure_after_r2SCAN": {"cell_angstrom": [10.5, 10.5, 30.0], "elements": "O O Si O O O O O O O Si O O O Si Si O O Si Si O O Si Si O O Si O Si Si O Si Si Si Si Si O Si Si O Si O Si O O O O O Si O O O O O O Si O O O O O O O Si O O Si O O O O O Hf O O Hf O O O O O Hf Hf Hf O Hf O O O O Hf O O O Hf O O Hf Hf O O O O O O O Hf O O O Hf Hf Hf O O O O O O O O Hf O O O Hf Hf Hf O Hf O Hf O O Hf O O O O Hf Hf Hf O O O O O O Ba O O Ba Ba O Ba O O W Ba O O O W Ba", "tags": "01011101001011010000100101111100011100000000010100001111011111011111100021121221221111222221221111221121121221112112212122112112122221121122122111111111111111111111", "positions_angstrom": [[8.918, 8.432, 8.382], [3.262, 0.067, 12.252], [9.775, 1.052, 7.148], [7.625, 7.66, 10.75], [8.079, 10.148, 10.159], [5.709, 0.381, 11.132], [4.837, 8.443, 7.98], [9.034, 5.257, 13.95], [6.283, 1.078, 8.596], [0.777, 1.049, 6.561], [5.185, 7.708, 13.24], [5.702, 6.305, 5.552], [1.12, 10.433, 10.626], [4.59, 6.551, 9.874], [7.134, 6.383, 6.424], [1.646, 10.234, 12.148], [3.78, 4.45, 5.297], [2.109, 9.531, 5.436], [1.842, 8.138, 6.278], [5.511, 2.351, 7.95], [6.17, 8.728, 14.05], [2.535, 3.349, 7.25], [4.111, 5.93, 5.948], [7.93, 3.832, 10.428], [6.579, 3.515, 7.728], [1.371, 8.657, 12.459], [0.46, 1.254, 9.976], [4.001, 5.068, 11.772], [0.868, 7.448, 11.446], [8.636, 8.551, 9.962], [4.159, 5.885, 7.571], [8.142, 3.76, 7.45], [2.794, 3.078, 8.82], [10.28, 1.995, 12.804], [3.304, 5.718, 10.45], [9.945, 4.812, 12.723], [8.94, 2.442, 6.849], [2.239, 0.499, 6.134], [9.228, 8.556, 6.792], [8.087, 7.658, 6.022], [5.133, 6.892, 8.415], [8.111, 5.044, 6.424], [3.501, 2.99, 5.986], [4.367, 2.756, 9.019], [4.866, 2.257, 6.476], [10.155, 1.955, 11.171], [2.849, 6.98, 5.629], [6.531, 4.593, 10.803], [3.508, 9.333, 8.31], [3.264, 0.193, 7.416], [6.653, 6.576, 7.966], [2.259, 8.384, 7.846], [6.047, 6.354, 12.813], [2.148, 6.852, 10.666], [0.388, 3.513, 13.093], [4.389, 9.899, 11.253], [0.204, 7.961, 6.334], [2.624, 4.517, 9.604], [7.514, 2.234, 10.596], [5.683, 3.778, 13.266], [4.756, 8.478, 11.862], [0.885, 0.795, 13.121], [8.663, 4.085, 8.96], [6.948, 0.798, 10.076], [3.649, 9.768, 9.835], [9.021, 4.37, 11.47], [5.613, 4.901, 12.128], [1.73, 2.082, 9.433], [10.138, 8.17, 10.655], [9.102, 10.183, 6.539], [2.8, 1.732, 5.204], [9.939, 0.973, 8.768], [11.118, 8.018, 23.851], [9.401, 0.035, 20.634], [9.383, 2.739, 20.391], [7.618, 2.77, 23.853], [2.405, 5.185, 20.63], [2.371, 4.064, 24.225], [4.118, 1.295, 22.464], [5.863, 5.122, 20.593], [11.116, 9.27, 22.267], [4.118, 2.769, 23.851], [5.846, 1.895, 17.663], [11.069, 9.198, 20.159], [2.391, 2.698, 20.438], [9.184, 6.439, 18.93], [9.368, 1.625, 24.278], [4.118, 6.546, 22.466], [7.619, 6.545, 22.465], [9.367, 9.314, 24.225], [9.368, 5.433, 22.752], [6.034, 3.175, 16.29], [11.119, 6.548, 22.462], [2.367, 1.623, 24.276], [2.323, 1.346, 18.948], [7.787, 2.429, 18.376], [2.346, 6.928, 17.102], [11.124, 3.933, 20.129], [4.118, 8.019, 23.852], [5.868, 1.623, 24.277], [5.871, 10.012, 20.512], [1.077, 4.761, 15.879], [11.118, 1.296, 22.465], [3.598, 10.264, 18.458], [8.106, 10.234, 18.486], [5.869, 6.873, 24.277], [5.877, 6.174, 18.556], [7.617, 9.269, 22.269], [11.117, 4.02, 22.271], [9.36, 6.177, 16.871], [7.735, 9.237, 20.109], [9.4, 1.339, 18.88], [7.62, 8.018, 23.852], [4.484, 7.549, 19.227], [10.505, 8.317, 17.668], [5.864, 4.064, 24.226], [9.365, 4.065, 24.227], [9.452, 9.364, 15.283], [7.618, 1.296, 22.465], [5.866, 2.597, 20.008], [9.37, 6.873, 24.278], [5.868, 0.183, 22.752], [9.499, 7.973, 20.24], [1.587, 10.209, 15.924], [4.118, 4.019, 22.267], [4.191, 3.694, 20.127], [7.567, 3.711, 20.127], [2.367, 0.183, 22.75], [4.108, 5.033, 18.572], [5.868, 5.433, 22.753], [5.867, 9.313, 24.226], [9.367, 0.184, 22.752], [7.618, 4.018, 22.269], [11.167, 5.614, 18.758], [3.999, 9.284, 20.086], [2.366, 9.314, 24.223], [2.315, 0.041, 20.644], [9.357, 5.226, 20.583], [4.118, 9.268, 22.268], [11.118, 2.769, 23.853], [2.659, 6.419, 19.029], [2.367, 5.434, 22.753], [2.367, 6.873, 24.277], [7.332, 7.607, 18.978], [11.154, 0.032, 18.621], [0.267, 6.168, 12.262], [5.692, 6.635, 16.727], [8.934, 1.831, 13.644], [3.808, 8.97, 15.975], [9.743, 1.062, 16.8], [3.916, 2.417, 18.334], [8.835, 3.623, 15.84], [8.487, 7.654, 13.094], [0.655, 7.318, 14.931], [6.41, 1.435, 13.796], [7.656, 5.066, 18.61], [11.158, 2.612, 18.573], [10.507, 9.904, 16.587], [7.227, 8.731, 16.43], [2.17, 8.03, 20.104], [3.956, 7.254, 14.149], [5.804, 0.375, 16.458], [11.168, 6.39, 16.368], [4.222, 4.915, 15.248]]}, "run_times": ["melt and quench of 2 cells with the learned potential PET-MAD, 64 runs (164 atoms): 1,806 to 5,911 s each on 4 vCPUs (AMD EPYC, Intel Xeon).", "r²SCAN relaxation, 127 runs (164 atoms): 127 to 850 s each on 16 vCPUs (AMD EPYC, Intel Xeon).", "HSE06 single point, 4 runs (164 atoms): 457 to 719 s each on 16 vCPUs (AMD EPYC)."]}